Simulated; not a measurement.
{"film": "amorphous InGaZnO₄", "defect": "one H in an oxygen vacancy", "method": "Plane-wave PAW DFT in VASP 6.6.1, with the potentials In_d, Ga_d_GW, Zn, O and H, at 450 eV, in a periodic amorphous cell of about 72 metal atoms, made self-consistent at the one k-point (¼, ¼, ¼). Each run begins with a rough one in PBEsol, which in a charged cell gives a BRMIX warning, as it starts from neutral atoms. Every run is a single point at a structure that r²SCAN relaxed in our DFT code, in a cell that a learned potential had quenched. A defect's structure is a minimum from a search about one site. It needn't be the lowest there, nor its charge the stable one. The cell has one defect for about 100 O, and a uniform background cancels any charge. Its O are matched to the perfect film's by the least movement, which also names any vacant site, and a distance from the defect is from the nearest of that site and its H. r²SCAN and LAK are meta-GGAs, and HSE06 is a screened hybrid. A quadrupole coupling, as NMR sees it, is C_Q = eQV_zz/h, where V_zz is the largest principal value in size of the electric field gradient at the nucleus, with the atoms at rest and no spin. η is that tensor's asymmetry, from 0 to 1, and near 1 the sign of C_Q means little. Q is 2.85783 for ²H, −25.58 for ¹⁷O, 772 for ¹¹⁵In, 107 for ⁷¹Ga and 122 for ⁶⁷Zn, in mb (Pyykkö, Mol. Phys. 116, 1328, 2018), the last good to 8%. The cores are frozen, so their polarisation is left out. The atoms described are any H, any hydroxyl's O, the nearest metal to any H on metal and, where electrons are trapped, the nearby metal or pair of metals whose spheres gain most s electrons in r²SCAN. Beside an H, those must also match the metals that hold the electrons in our DFT code. If that leaves no O or no metal, the most changed one is added, which is that within 4 Å whose 1s level the defect moves most, up or down. In, Ga and Zn count as bonded to O within 2.65, 2.35 and 2.5 Å, and to H within 2.45, 2.2 and 2.25, and H to O within 1.3.", "film's_making": "The film is modelled by 8 cubic, periodic and stoichiometric cells of 168 atoms, with no surface and no hydrogen of their own. A learned potential cooled each from a melt, at 10 K/ps from 1,900 to 700 K, at no pressure. r²SCAN relaxed the cells to zero pressure, though a cube keeps a shear stress of about 1 GPa, and aged them: it put a vacancy (neutral, and +2) or a proton at each O, or a hydride beside each metal atom, relaxed, undid that and relaxed again, and kept any form that was over 0.04 eV lower with no O–O or metal–metal bond. A wider search can still find lower ones. A sputtered or ALD film isn't made so, and its structure may differ.", "known_errors": "Against PySCF's r²SCAN with all electrons in 11 small molecules, the gradients at In, Ga and Zn were on average 10 to 12% too small with the usual potentials, and 2 to 4% with semicore ones, which free the next s and p shells. With either they were about 4% too small at O, and 3% too large at H. In four cells of amorphous InGaZnO₄, semicore potentials raised In's by 10%, Ga's by 9% and Zn's by 4%. No value here is corrected for that. In five defects' cells with the usual potentials, a cutoff of 600 eV or four k-points moved an element's in r²SCAN by under 1% on average. No larger cell was tried, and no second code has repeated a film.", "lab_check": "Against seven measured couplings of Zn, Ga and O in crystalline oxides and hydroxides, r²SCAN's median miss was 20%, which misses our bar of 15%, LAK's 20% and HSE06's 18%. r²SCAN's were 20 to 26% too small at three Ga, 43% at the one Zn, and up to 17% too large at three O. With semicore potentials, which we tried afterwards, its median miss was 18%. We found none at In or H, or in a film.", "series": "Quadrupole couplings: single H atoms in oxygen vacancies in amorphous InGaZnO₄", "cell": {"name": "cell 1, site 77", "atoms_with_no_defect": "In24 Ga24 Zn24 O96", "side_Å": 12.93, "film's_density_g/cm³": 5.84}, "charge": "+1", "hydrogen_is": "H on metal", "metals_about_the_vacant_site_in_the_perfect_film": "In2Zn2", "atoms_within_4_Å_of_the_defect_or_described_below,_by_their_numbers_in_this_cell,_xyz_in_Å": "the vacant site: -0.07 0.00 0.27; H 167: 0.00 0.00 0.00; Zn 69: 1.06 1.48 0.43; In 7: -0.82 -1.44 -0.87; In 8: -1.80 1.08 1.57; Zn 68: 1.08 -1.10 2.17; O 157: -0.64 -0.35 2.81; O 82: 2.27 0.53 1.57; O 129: -0.59 -2.59 1.02; O 95: -0.28 2.53 1.52; O 101: -1.80 -0.19 -2.25; O 108: 0.94 2.77 -1.00; O 144: -2.25 2.19 -0.23; O 135: -3.10 -0.50 1.01; O 159: 2.31 -2.01 -1.12; O 90: 2.95 0.99 -1.18; O 72: 0.03 -2.45 -2.69; Zn 49: -2.59 1.55 -2.09; O 142: 2.36 -2.48 1.80; O 127: -2.64 -2.58 -1.22; In 15: -0.86 3.73 -0.67; In 0: -1.45 -2.37 3.11", "nuclei": [{"nucleus": "²H of atom 167", "is": "an H on metal", "neighbours_(and_how_many_O_each_metal_has)": "Zn at 1.87 Å (3 O), In at 1.87 Å (4 O); nearest O at 2.81 and 2.85 Å", "C_Q_MHz": {"r²SCAN": 0.058, "LAK": 0.06, "HSE06": 0.061}, "η": {"r²SCAN": 0.08, "LAK": 0.07, "HSE06": 0.08}}, {"nucleus": "¹⁷O of atom 157", "is": "the most changed O within 4 Å", "neighbours_(and_how_many_O_each_metal_has)": "Zn at 1.98 Å (4 O), In at 2.19 Å (6 O), In at 2.23 Å (5 O), In at 2.24 Å (6 O)", "from_the_defect_Å": 2.63, "in_the_perfect_film": "Zn at 2.08 Å (5 O), In at 2.15 Å (6 O), In at 2.17 Å (6 O), In at 2.24 Å (6 O)", "moved_from_there_Å": 0.11, "in_the_perfect_film_in_r²SCAN": {"C_Q_MHz": -1.92, "η": 0.56}, "C_Q_MHz": {"r²SCAN": -1.59, "LAK": -1.56, "HSE06": -1.65}, "η": {"r²SCAN": 0.66, "LAK": 0.64, "HSE06": 0.71}}, {"nucleus": "⁶⁷Zn of atom 69", "is": "the nearest metal to an H on metal", "neighbours": "O at 1.92, 1.93 and 2.02 Å; H at 1.87 Å; nearest metal Ga at 2.93 Å", "from_the_defect_Å": 1.87, "in_the_perfect_film": "O at 1.93, 1.95, 1.97 and 2.06 Å; nearest metal Ga at 2.89 Å", "moved_from_there_Å": 0.11, "in_the_perfect_film_in_r²SCAN": {"C_Q_MHz": -20.4, "η": 0.23}, "C_Q_MHz": {"r²SCAN": -27.7, "LAK": -27.9, "HSE06": -28.7}, "η": {"r²SCAN": 0.97, "LAK": 0.96, "HSE06": 0.92}}], "other_atoms_within_4_Å": {"columns": "the atom (and its neighbours), its distance from the defect in Å, C_Q in MHz in the perfect film in r²SCAN, the same here in r²SCAN, LAK and HSE06, and η here in r²SCAN", "rows": ["In 7 (4 O and 1 H, was 5 O) 1.87 272 288 285 301 0.36", "In 8 (5 O, was 6 O) 2.41 -133 -243 -239 -257 0.96", "Zn 68 (4 O, was 5 O) 2.49 -22.7 -32.7 -33.3 -33.8 0.78", "O 82 (GaZn3) 2.74 -3.39 3.63 3.44 3.78 0.96", "O 129 (In2Ga, was In2GaZn) 2.74 4.51 5.02 4.72 5.25 0.19", "O 95 (In3Zn) 2.83 -2.09 2.94 2.71 3.11 0.93", "O 101 (In2Zn) 2.88 3.34 3.69 3.34 3.93 0.35", "O 108 (InGaZn) 3.09 5.27 5.23 4.79 5.46 0.77", "O 144 (In2Zn2) 3.13 -2.95 -3.21 -3.15 -3.35 0.07", "O 135 (InGaZn) 3.15 4.85 5.03 4.65 5.26 0.76", "O 159 (InGa2) 3.26 4.86 4.75 4.48 4.92 0.34", "O 90 (InGaZn) 3.32 4.29 3.96 3.74 4.09 0.92", "O 72 (In2Ga) 3.63 4.20 4.20 3.91 4.44 0.61", "Zn 49 (4 O) 3.67 29.9 30.5 31.0 30.7 0.23", "O 142 (InGaZn) 3.80 5.01 4.92 4.53 5.17 0.49", "O 127 (In3Zn) 3.88 -2.24 -2.09 -1.95 -2.26 0.88", "In 15 (6 O) 3.89 266 281 279 296 0.34", "In 0 (6 O) 3.94 -135 -106 -105 -113 0.68"]}, "run_times": ["r²SCAN ground state, with core levels and field gradients, in VASP, 2 runs (168 atoms): 468 to 577 s each on 16 vCPUs (AMD EPYC, Intel Xeon).", "LAK ground state, with core levels and field gradients, in VASP (168 atoms): 1,275 s on 16 vCPUs (AMD EPYC).", "HSE06 ground state, with core levels and field gradients, in VASP (168 atoms): 3,889 s on 16 vCPUs (AMD EPYC)."]}